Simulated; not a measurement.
{"formula": "Tm2OS2", "space_group": "P2_1/c", "property": "dielectric response", "method": {"name": "r²SCAN perturbation theory, at 0 K", "program": "our DFT code", "known_error": "In our tests against measurements, in r²SCAN, electronic permittivities of main-group and closed-shell compounds were typically 4% too high (65 crystals), and static ones under 20 were 4% off (85, mostly measured at room temperature); in oxides with 4f in the core, three electronic ones were within 7% and four static ones under 30 were 1 to 22% off."}, "notes": ["The indices and the reflectance, at normal incidence, hold well below the gap and above the vibrations, and the polarisability is by Clausius and Mossotti's relation. A single permittivity is a mean over directions, and the single index and the reflectance follow from the mean electronic permittivity. The principal indices are listed lowest first, and the birefringence is their spread.", "Tensors have x along a and y in the plane of a and b, and a Born tensor is that of the atom at its site's listed position, with a row for each direction of the field. An element's sites are numbered in the structure's order.", "The listed frequencies are harmonic, at Γ and transverse, with each degenerate set given once. Stability away from Γ wasn't calculated.", "The remaining notes are on the crystal's structure and ground state.", "Tm is calculated as trivalent, with its 4f electrons held in the core, so their moment and levels are left out. Its PAW file is pslibrary's, regenerated with an added f projector that was set by agreement with VASP.", "Tm's empty 4f level may really lie below the conduction band, and narrow the gap.", "The gap in r²SCAN is usually too narrow, unless a real 4f level lies inside it."], "caution": "Some of these results are doubtful; see the notes after them.", "values": {"static_permittivity": 16.4, "electronic_permittivity": 5.77, "ionic_permittivity": 10.6, "refractive_index": 2.4, "principal_refractive_indices": [2.347, 2.423, 2.434], "birefringence": 0.087, "reflectance_below_the_gap": 0.17, "electronic_polarisability_Å3_per_formula_unit": 13.4, "static_permittivity_tensor": [[16.9, 0, 0.1], [0, 15.4, 0], [0.1, 0, 16.7]], "electronic_permittivity_tensor": [[5.74, 0, -0.21], [0, 5.87, 0], [-0.21, 0, 5.69]], "born_charges_e": [{"site": "Tm1", "mean": 3.92, "tensor": [[4.0, 0.13, -0.27], [0.08, 3.84, 0.01], [-0.13, 0.02, 3.94]]}, {"site": "Tm2", "mean": 3.81, "tensor": [[3.73, -0.06, -0.09], [0.11, 4.08, -0.01], [-0.11, -0.12, 3.6]]}, {"site": "O", "mean": -2.87, "tensor": [[-2.96, 0.17, 0.08], [0.19, -2.89, 0.14], [-0.04, 0.11, -2.77]]}, {"site": "S1", "mean": -2.46, "tensor": [[-2.52, -0.17, 0.38], [-0.18, -2.41, -0.19], [0.28, -0.17, -2.46]]}, {"site": "S2", "mean": -2.39, "tensor": [[-2.25, -0.22, -0.11], [-0.12, -2.62, 0.18], [0, 0.36, -2.3]]}], "infrared_active_frequencies_cm-1": [66, 82, 94, 104, 113, 125, 141, 155, 158, 173, 185, 192, 207, 214, 225, 237, 244, 247, 270, 288, 314, 397, 411, 439, 447, 479, 481], "permittivity_that_each_adds": [0.05, 0.19, 0.0, 0.08, 0.02, 0.05, 1.11, 1.49, 0.0, 0.14, 0.0, 1.72, 1.37, 1.0, 1.11, 0.41, 0.06, 0.46, 0.0, 0.05, 0.08, 0.23, 0.4, 0.14, 0.33, 0.06, 0.03], "other_optical_frequencies_cm-1": [67, 78, 79, 95, 101, 107, 119, 120, 131, 142, 152, 180, 196, 196, 208, 226, 229, 248, 249, 277, 291, 291, 297, 323, 405, 405, 431, 440, 496, 542], "highest_polar_longitudinal_frequency_cm-1": 513}, "structure": {"cell": {"a": 8.144, "b": 6.757, "c": 6.757, "beta": 99.61}, "sites": [["Tm", "4e", 0.0748, 0.1462, 0.3248], ["Tm", "4e", 0.3605, 0.5532, 0.2502], ["O", "4e", 0.1162, 0.0869, 0.65], ["S", "4e", 0.1813, 0.6309, 0.5802], ["S", "4e", 0.4246, 0.2226, 0.4693]], "relaxed_in": "r²SCAN", "starting_structure": "a calculated one from the Materials Project"}, "ground_state": {"method": "r²SCAN", "program": "our DFT code", "energy_above_hull_meV_per_atom": 19, "magnetic_order_without_4f_moments": "none"}, "notes_on_the_results": {"notes": ["The k-mesh may be coarse for the vibrations. It wasn't refined further, since a small error in their forces would change the static permittivity by under 4%.", "Of the 10.6 that the ions add to the mean permittivity, 1.72 comes from the vibration at 192 cm⁻¹ (kinetic energy 82% S and 14% Tm), 1.49 from that at 155 cm⁻¹ (52% S and 47% Tm) and 1.37 from that at 207 cm⁻¹ (89% S and 10% Tm). The lowest vibration that adds 0.1 or more is at 82 cm⁻¹ (91% Tm), and adds 0.19. The polar vibrations' mean frequency, weighted by what each adds and taken over inverse squares, is 185 cm⁻¹.", "The lowest optical vibration's kinetic energy is 88% Tm and 11% S, and the highest one's 98% O.", "The structure's symmetry forbids piezoelectricity."]}, "run_times": {"this_property": ["Our DFT code, r²SCAN DFPT Γ-point phonons, permittivity and Born charges with their ground state (20 atoms, 30 k-points, 96-point k-mesh for the field's response in a reduced basis): 8.4 min on 16 vCPUs (Intel Xeon)."]}}